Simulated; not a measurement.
{"formula": "Hg2SiF6", "space_group": "P-1", "property": "electric field gradients and quadrupole couplings", "method": {"name": "r²SCAN+rVV10", "program": "dft", "known_error": "These runs use's own PAW data, which differ from the ground state's."}, "notes": ["The gradients are for atoms at rest. Vzz is the tensor's principal value of largest size. A coupling is the size of eQVzz/h, for the isotope's tabulated quadrupole moment Q (Stone, IAEA, INDC(NDS)-0833, 2021). A site's number counts its element's sites in the structure's order.", "Spin–orbit coupling is left out, which can move the gradients at and beside Hg. In our tests it moved some heavy elements' by next to nothing, and Bi's in Bi₂Se₃ by over half.", "We haven't compared a gradient at Hg with measurement, so the known error doesn't cover it.", "The remaining notes are on the crystal's structure and ground state.", "The gap of a halide in r²SCAN+rVV10 is typically 25 to 35% too narrow, by our tests."], "values": {"sites": {"Hg": {"Vzz_1e21_V_per_m2": -32.4, "asymmetry": 0.24, "Vzz_axis": "at 12° to its shortest bond (to F)", "isotope": "201Hg", "quadrupole_coupling_size_MHz": 303, "highest_NQR_line_MHz": 153}, "Si": {"Vzz_1e21_V_per_m2": 2.27, "asymmetry": 0.53}, "F1": {"Vzz_1e21_V_per_m2": 12.3, "asymmetry": 0.21}, "F2": {"Vzz_1e21_V_per_m2": 11.0, "asymmetry": 0.25}, "F3": {"Vzz_1e21_V_per_m2": 15.2, "asymmetry": 0.24}}}, "structure": {"cell": {"a": 4.958, "b": 4.918, "c": 5.527, "alpha": 95.76, "beta": 89.12, "gamma": 106.65}, "sites": [["Hg", "2i", 0.4088, 0.6398, 0.3582], ["Si", "1a", 0, 0, 0], ["F", "2i", 0.1295, 0.8891, 0.7385], ["F", "2i", 0.1979, 0.3371, 0.9713], ["F", "2i", 0.2718, 0.9462, 0.1611]], "relaxed_in": "r²SCAN+rVV10", "starting_structure": "a guess, made by putting other elements into another crystal's structure, and relaxing or resizing it with learned potentials"}, "ground_state": {"method": "r²SCAN+rVV10", "program": "dft", "energy_above_hull_meV_per_atom": 0, "magnetic_order": "none"}, "run_times": {"this_property": ["r²SCAN+rVV10 single point with electric field gradients (9 atoms, 320 k-points): 33 s on 4 vCPUs (Intel Xeon)."]}}